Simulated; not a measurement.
{"formula": "Sr3AsN", "space_group": "P2_1/m", "property": "orbital make-up of the electronic states", "method": {"name": "r²SCAN+rVV10, with Löwdin's projections of the states", "program": "our DFT code", "known_error": "In our tests on 61 crystals, our DFT code and VASP agreed within 0.05 eV on a centre and 1 point on a share nine times in ten, but another choice of orbitals often changes a share by 10 to 60% of itself, and typically moves a centre by 0.1 eV, or by 0.3 for an early metal's d and 0.7 for a metal's p."}, "notes": ["Our DFT code projects the states on free atoms' orbitals, made orthogonal by Löwdin's method, and our own script averages over energy, so counts and shares are approximate.", "A shell's centre is the mean energy of the middle 80% of its filled states, over all its element's atoms, and its marks are the means around their 10% and 90% points. Its count includes its share of the bonds, so a formally empty shell has one too.", "What a shell has below the lowest energy that is counted, as in the 2s bands of N, O and F, is left out, so its count can be short.", "Energies are from the valence-band top, and states are counted down to −12 eV, or −17 for As 4s. A shell may have gaps between its marks, so its centre is a mean and needn't be a level. Weight in a distant band can pull a mark far out, and the centre too.", "The shares of the highest filled and the lowest empty state are means over any states that are degenerate with them. Those within 0.3 eV can differ, since a flatter band nearby can outweigh that state.", "The empty d shell of Sr is projected on for the shares, and not for the counts.", "The d shell of Sr is wide enough to take in part of the neighbours' states, so its weight in the filled states can be too high."], "caution": "Some of these results are doubtful; see the notes after them.", "structure": {"cell": {"a": 7.312, "b": 5.266, "c": 8.375, "beta": 104.94}, "sites": [["Sr", "2e", 0.0112, 0.25, 0.1317], ["Sr", "2e", 0.3345, 0.25, 0.8483], ["Sr", "2e", 0.7074, 0.25, 0.6254], ["As", "2e", 0.4816, 0.25, 0.2486], ["N", "2e", 0.0044, 0.25, 0.8349]], "relaxed_in": "r²SCAN+rVV10", "starting_structure": "a calculated one from the Alexandria database"}, "values": {"filled_shells": {"As 4s": {"electrons_per_atom": 1.8, "centre_eV": -9.18, "lower_mark_eV": -9.3, "upper_mark_eV": -9.1}, "As 4p": {"electrons_per_atom": 4.9, "centre_eV": -1.14, "lower_mark_eV": -1.8, "upper_mark_eV": -0.5}, "N 2p": {"electrons_per_atom": 4.8, "centre_eV": -0.6, "lower_mark_eV": -1.4, "upper_mark_eV": -0.2}}, "shares_within_0.3_eV_of_the_valence_band_top_percent": {"N 2p": 65, "Sr 4d": 17, "As 4p": 13, "the rest": 5}, "shares_within_0.3_eV_of_the_conduction_band_bottom_percent": {"Sr 4d": 22, "As 4s": 11, "N 2p": 8, "As 4p": 4, "the rest": 56}, "shares_of_the_highest_filled_state_percent": {"N 2p": 76, "Sr 4d": 14, "As 4p": 4, "the rest": 5}, "shares_of_the_lowest_empty_state_percent": {"Sr 4d": 18, "As 4s": 13, "N 2p": 6, "the rest": 63}}, "ground_state": {"method": "r²SCAN+rVV10", "program": "our DFT code", "energy_above_hull_meV_per_atom": 130, "magnetic_order": "none"}, "notes_on_the_results": {"notes": ["The rest of the states lies in shells that aren't named, such as most elements' outer s, or in no orbital, as between the atoms. At the conduction-band bottom it is so large that the named shells are a poor description. Most metals' empty p shells aren't projected on, so their neighbours' counts and shares take in part of that weight.", "The remaining notes are on the crystal's structure and ground state.", "The crystal lies 130 meV per atom above another structure of this formula, one built by analogy with a form of Ca₃AsN, in space group Pnma.", "At its size, the gap in r²SCAN+rVV10 is typically 20 to 40% too narrow, by our tests, and can be under half the real one."]}, "run_times": {"this_property": ["Our DFT code, r²SCAN+rVV10 single point with density of states, 2 runs (10 atoms, 96 k-points, 616-point k-mesh for the density of states): 39 to 57 s each on 16 vCPUs (Intel Xeon).", "Of these, the runs added for the analysis of the shells (methods run: r²SCAN+rVV10) used 15 vCPU-minutes.", "Of these, the runs added for the analysis of the band edges (methods run: r²SCAN+rVV10) used 10 vCPU-minutes.", "A calculation may also rest on runs that weren't added for it."]}}